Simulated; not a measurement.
{"formula": "Cu2Al2TeSe3", "space_group": "C2", "property": "self-trapping of a carrier as a small polaron", "of": {"carrier": "electron"}, "method": {"name": "r²SCAN supercell at one k-point, searched from several distortions in PBEsol, with the carrier's self-interaction avoided by taking its energy from an orbital of the distorted, neutral cell and its forces from a run with a twentieth of it, and corrected for the cell's size", "program": "VASP 6.6.1, with our DFT code for the permittivities, and pydefect 0.10.1 for the correction", "known_error": "In 34 cases in oxides and halides, of which only three were free holes, it agreed with measurement on whether a carrier traps itself."}, "notes": ["A starting distortion around a single atom was calculated for Al and Cu, and for no other element.", "Only a few of the crystal's bonds and sites were distorted, so a trap elsewhere isn't ruled out.", "The values leave out spin–orbit coupling.", "The remaining notes are on the crystal's structure and ground state.", "r²SCAN puts Cu's and Ag's filled d levels too high, so such a compound's gap is typically 0.6 to 1.1 eV too narrow, and can close."], "structure": {"cell": {"a": 12.59, "b": 5.707, "c": 5.71, "beta": 116.33}, "sites": [["Cu", "4c", 0.1308, 0, 0.8678], ["Al", "4c", 0.1294, 0.5241, 0.3908], ["Te", "2a", 0, 0.2559, 0], ["Se", "2b", 0, 0.7636, 0.5], ["Se", "4c", 0.25, 0.2647, 0.746]], "relaxed_in": "r²SCAN", "starting_structure": "a calculated one from the Open Quantum Materials Database"}, "values": {"trapping_energy_eV": 0.0}, "ground_state": {"method": "r²SCAN", "program": "our DFT code", "energy_above_hull_meV_per_atom": 16, "magnetic_order": "none"}, "notes_on_the_results": {"notes": ["The supercell has 48 atoms, and its images lie 10.7 Å apart. In that cell, at one mean-value k-point, away from Γ, VASP relaxed three starting distortions with PBEsol, in which none bound the electron, and then the likeliest of them with r²SCAN. In r²SCAN, at that k-point, the undistorted cell's lowest empty orbital is 45% on Se, 25% on Cu, 23% on Al and 7% on Te, counting only what lies within spheres about the atoms, which would miss much of it if it is s-like.", "No self-trapped electron was found. Held on and around one Al (one with 3 Se and 1 Te neighbours), it costs 0.80 eV more than a free electron at the conduction-band bottom, and is on the verge of spreading out. So the trapping energy is given as 0. A large polaron, wider than the cell, isn't ruled out."]}, "run_times": {"this_property": ["Our DFT code, r²SCAN single point (8 atoms, 48 k-points): 7 s on 4 vCPUs (Intel Xeon 6975P-C).", "Our DFT code, r²SCAN DFPT Γ-point phonons, permittivity and Born charges with their ground state (8 atoms, 128 k-points, further k-points of its own for the field's response): 79 s on 16 vCPUs (AMD EPYC).", "pydefect, finite-size charge corrections: 3 s on 4 vCPUs (AMD EPYC)."]}}